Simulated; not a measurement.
{"formula": "Mg14CoVO16", "space_group": "Pmmm", "property": "effective masses", "method": {"name": "r²SCAN+U without spin–orbit coupling or phonons, as the bare bands' conductivity masses, averaged over each edge's carriers at 300 K", "program": "The DFT code and BoltzTraP2 26.3.1"}, "notes": ["A carrier's mass is the harmonic mean over directions.", "The distance to the next band is the least at one k-point, among the states within 0.1 eV of the edge.", "The moments are held in their order, which a real crystal may have lost at 300 K. Another order, even of nearly the same energy, can halve or double a heavy mass.", "Values are capped at 50 mₑ. A heavier mass is only rough, and the interpolation's noise can make it far too light.", "The calculated cell is nearly 32 copies of a smaller one. That folds the bands, so the next band can be the same one, brought from another wavevector.", "These masses can depend strongly on the U, and with the same U two codes differed by a quarter in one of our tests. Real carriers in such a crystal may hop as small polarons, which are left out.", "The remaining notes are on the crystal's structure and ground state.", "In our tests on oxides, the gap in r²SCAN with a U missed measured ones by 0.5 eV on average, and was about as often too wide as too narrow.", "r²SCAN+U can choose the wrong magnetic order, or give one to a crystal that really has none."], "caution": "Some of these results are doubtful; see the notes after them.", "values": {"electron_mass_mₑ": 13, "electron_masses_by_direction_mₑ": {"along c": 4.6, "along a": "over 50", "along b": "over 50"}, "electron_density_of_states_mass_mₑ": 11, "effective_density_of_conduction_states_at_300_K_per_cm3": 8.8e+20, "distance_to_the_next_conduction_band_of_its_spin_eV": 1.0, "hole_mass_mₑ": "over 50", "hole_masses_by_direction_mₑ": {"along c": 25, "along a": "over 50", "along b": "over 50"}, "hole_density_of_states_mass_mₑ": 17, "effective_density_of_valence_states_at_300_K_per_cm3": 1.8e+21, "distance_to_the_next_valence_band_of_its_spin_eV": 0.02}, "structure": {"cell": {"a": 4.22, "b": 8.439, "c": 8.43}, "sites": [["Mg", "1a", 0, 0, 0], ["Mg", "1c", 0, 0, 0.5], ["Mg", "2o", 0.5, 0.2503, 0], ["Mg", "2p", 0.5, 0.2492, 0.5], ["Mg", "2s", 0.5, 0, 0.2498], ["Mg", "2t", 0.5, 0.5, 0.2487], ["Mg", "4u", 0, 0.2495, 0.2491], ["Co", "1e", 0, 0.5, 0], ["V", "1g", 0, 0.5, 0.5], ["O", "1b", 0.5, 0, 0], ["O", "1d", 0.5, 0, 0.5], ["O", "1f", 0.5, 0.5, 0], ["O", "1h", 0.5, 0.5, 0.5], ["O", "2m", 0, 0.2456, 0], ["O", "2n", 0, 0.2454, 0.5], ["O", "2q", 0, 0, 0.2499], ["O", "2r", 0, 0.5, 0.2478], ["O", "4v", 0.5, 0.2508, 0.25]], "relaxed_in": "r²SCAN+U (U = 2.3 eV on Co and 1 eV on V)", "starting_structure": "a calculated one from the Materials Project"}, "ground_state": {"method": "r²SCAN+U", "program": "dft", "energy_above_hull_meV_per_atom": 36, "magnetic_order": "antiferromagnetic"}, "notes_on_the_results": {"notes": ["Electrons: 4.58 mₑ along c, 130 along a and 2500 along b, with a harmonic mean of 13.3. Their density-of-states mass, with all bands and valleys, is 10.7 mₑ. At the edge's own wavevector, the next band of its spin lies 1.44 eV higher. Among the states within 0.1 eV of the edge, that vertical distance falls to about 1.00 eV.", "Holes: 24.7 mₑ along c, 60 along a and 740 along b, with a harmonic mean of 51. Their density-of-states mass, with all bands and valleys, is 17.0 mₑ. At the edge's own wavevector, the next band of its spin lies 0.05 eV lower. Among the states within 0.1 eV of the edge, that vertical distance falls to about 0.02 eV.", "The gap of these bands, 1.30 eV, is well under HSE06's, 2.45, but HSE06 can overstate the gaps of such compounds, so either may be the nearer.", "The remaining notes are on the crystal's structure and ground state.", "The lowest calculated mixture of competing phases rests on the fitted energy of Co, with which that metal's compounds are usually off by 0.1 eV for each of its atoms, and seldom by over 0.3. Alloys and other metal-rich compounds of Co are left out in r²SCAN+U, and one of them might lower the mixture."], "on_the_method": {"known_error": "We have no test on magnets or on bands as narrow as its electrons' and holes', whose masses depend strongly on the functional and the U, and whose real carriers often hop as small polarons."}}, "run_times": {"this_property": ["r²SCAN+U single point with band energies, 4 runs (64 atoms, 90 k-points, spin-polarised): from 2.3 min (bands at 50 k-points) to 8.2 min (bands at 320 k-points) on 16 vCPUs (AMD EPYC), summing to 24 min.", "BoltzTraP2, band interpolation and Boltzmann transport (64 atoms, 8 bands, 251 irreducible k-points): 3 s on 4 vCPUs (AMD EPYC).", "Together these used 6.4 vCPU-hours."]}}